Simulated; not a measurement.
{"formula": "CsNa8B21O36", "space_group": "I-4", "property": "doping limits", "method": {"name": "r²SCAN supercells of the charged native defects, at one k-point, corrected for their size, and set against HSE06's band edges", "program": "VASP 6.6.1, with our DFT code for the band edges and the permittivity, and pydefect 0.10.1 for the correction", "known_error": "Where two crystals' limits differed by 0.75 eV or more, the one with the lower value had reached the higher measured carrier density in 26 of 26 p-type pairs, mostly against three oxides, and 36 of 47 n-type ones, and in wide gaps the limits can be too hopeful by 0.7 eV or more."}, "notes": ["A limit is the Fermi level at which the first of these native defects costs nothing, and says nothing of whether a dopant dissolves or is shallow.", "Aligned by the mean electrostatic potential, HSE06's valence-band top lies 0.90 eV below r²SCAN's, and its conduction-band bottom 0.18 eV above r²SCAN's, whose gap is 5.48 eV with the supercell's settings. HSE06 can make a gap this wide too narrow, and both limits too hopeful. In our tests the limits were up to 0.7 eV too hopeful in main-group oxides and nitrides, and the gaps fell shortest in salts, while those of titanates and a tantalate were about right. The chemical potentials are bounded by the crystal's competing phases, calculated in our DFT code with r²SCAN at 0 K, and by O₂ at 1000 K and 1 bar, with free energies from CODATA and the NIST-JANAF tables. Any lower form of its own formula is ignored.", "The remaining notes are on the crystal's structure and ground state.", "The gap in r²SCAN is typically 20 to 30% too narrow, by our tests."], "values": {"host_band_gap_eV": 6.55, "p_type_limit_above_valence_band_eV": null, "n_type_limit_below_conduction_band_eV": null, "growth_for_these_limits": "the best for each doping", "are_only_lower_bounds": true}, "structure": {"cell": {"a": 15.045, "c": 6.599}, "sites": [["Cs", "2a", 0, 0, 0], ["Na", "8g", 0.1025, 0.3925, 0.9528], ["Na", "8g", 0.1734, 0.2119, 0.262], ["B", "2c", 0, 0.5, 0.25], ["B", "8g", 0.0177, 0.7851, 0.4811], ["B", "8g", 0.0463, 0.7374, 0.8413], ["B", "8g", 0.0878, 0.6135, 0.0722], ["B", "8g", 0.1044, 0.2131, 0.7226], ["B", "8g", 0.1182, 0.7688, 0.1728], ["O", "8g", 0.0258, 0.4225, 0.3735], ["O", "8g", 0.0414, 0.8021, 0.2892], ["O", "8g", 0.0501, 0.2436, 0.8709], ["O", "8g", 0.0559, 0.6407, 0.8878], ["O", "8g", 0.0708, 0.1952, 0.5305], ["O", "8g", 0.0722, 0.7503, 0.626], ["O", "8g", 0.1034, 0.7909, 0.9629], ["O", "8g", 0.1286, 0.6708, 0.2031], ["O", "8g", 0.193, 0.2024, 0.7541]], "relaxed_in": "r²SCAN", "starting_structure": "a calculated one from the Open Quantum Materials Database"}, "ground_state": {"method": "r²SCAN", "program": "our DFT code", "energy_above_hull_meV_per_atom": 0, "magnetic_order": "none"}, "notes_on_the_results": {"notes": ["The limits are from vacancies of Cs, Na, B and O; interstitial Cs, Na, B and O; the antisites O on Cs, O on Na, O on B, Cs on O, Na on O and B on O. Of the sites of B and O, only three each were calculated. Net charges are in brackets, with any spin. With its electrons paired, each is taken at its usual charges, or, if it has none, at growing charges of both signs, up to one that is too great for it, and beyond 4 only as far as its ions' full charges lead. Unpaired electrons are tried where one of those states has a level for them. A listed state needn't be the defect's stable one anywhere in the gap, and at a high charge may include carriers that the host traps beside it. The supercell has 132 atoms, and its images lie 11.1 Å apart. There, at one mean-value k-point, away from Γ, VASP relaxed 150 defect structures with PBEsol, and then, with r²SCAN, each defect's best at each charge that it held. A relaxation stops, often at its first step in the second functional, once it is predicted to gain under 4 meV more in the first or 8 meV in the second, and that gain is counted. One that runs out of steps may have up to 50 meV left. The size correction (after Kumagai and Oba) uses a static permittivity of 7.7 to 8.4 by axis.", "p-type limit: not settled, since a calculation gave no energy for interstitial B (3+), which might pin first. The structures that did settle put it at 1.98 eV or more, counted from the valence-band top into the gap. With the Fermi level at that value, interstitial Na (+) costs nothing. This is with chemical potentials, counted from the elements at 0 K, of −2.93 eV for Cs, −2.63 eV for Na, −4.99 eV for B and −1.10 eV for O, in equilibrium with O₂ gas at 1000 K and 1 bar, solid Na₃B₇O₁₂ from the Materials Project and solid Cs₂Na₂B₁₀O₁₇ from the Materials Project.", "In that growth, with the Fermi level at the valence-band top, the formation energies, in the order in which the donors would pin it, are −1.98 eV for interstitial Na (+), −1.94 eV for interstitial Cs (+), −2.76 eV for the O vacancy (2+), −3.99 eV for Na on O (3+), −2.61 eV for Cs on O (3+), −0.08 eV for Na on O (2+, spin 1/2), 1.86 eV for B on O (3+), 1.48 eV for Cs on O (2+, spin 1/2), 1.58 eV for the O vacancy (+, spin 1/2), 2.24 eV for O on Na (+, spin 1), 2.50 eV for Na on O (+), 5.03 eV for B on O (2+, spin 1/2), 2.80 eV for Cs on O (+), 3.89 eV for O on B (+) and 7.31 eV for B on O (+). For a lower form of B on O (3+) there is only a rough estimate from PBEsol, by which it would pin the Fermi level later. Interstitial Na (+) has 4 O at 2.22 to 2.57 Å, and one Na atom has moved 1.2 Å away from it.", "n-type limit: not settled, since the atoms didn't settle around O on Na (3−), which might pin first. The structures that did settle put it at 1.05 eV or more, counted from the conduction-band bottom into the gap. With the Fermi level at that value, the Na vacancy (−) costs nothing. This is with chemical potentials, counted from the elements at 0 K, of −1.25 eV for Cs, −0.96 eV for Na, −0.16 eV for B and −4.34 eV for O, in equilibrium with solid Na₂B₄O₇ from the Materials Project, solid Cs₂Na₂B₁₀O₁₇ from the Materials Project and solid B₆O from the Materials Project.", "In that growth, with the Fermi level at the conduction-band bottom, the formation energies, in the order in which the acceptors would pin it, are −1.05 eV for the Na vacancy (−), −1.03 eV for the Cs vacancy (−), −2.94 eV for the B vacancy (3−), −1.81 eV for interstitial O (2−), −0.27 eV for O on B (4−, spin 1/2), 0.23 eV for O on B (5−), 0.79 eV for B on O (3−), 0.77 eV for B on O (2−, spin 1/2), 1.19 eV for the B vacancy (2−, spin 1/2), 2.44 eV for O on B (3−), 1.97 eV for O on Na (2−, spin 1/2), 3.45 eV for Na on O (3−), 2.48 eV for Na on O (2−, spin 1/2), 1.74 eV for interstitial O (−, spin 1/2), 2.47 eV for B on O (−), 2.84 eV for Na on O (−), 3.09 eV for Cs on O (−), 5.06 eV for O on Na (−), 5.40 eV for O on Cs (−) and 9.08 eV for O on B (−). Where a defect costs more at a greater charge, by these energies it never takes that charge with the Fermi level in the gap. For a lower form of O on B (5−), O on B (2−) and Cs on O (3−) there is only a rough estimate from PBEsol, by which each would pin the Fermi level later. Around the Na vacancy (−), its 6 nearest O (at first 2.34 to 2.51 Å away) move by up to 0.2 Å outwards.", "O on Cs (3+), O on Na (3+), O on Na (2+), O on B (3+), O on B (2+), B on O (5+) and B on O (4+) are left out, since each doesn't hold that charge here, and takes electrons from the valence band or from distant atoms. Cs on O (2−) is left out, since it doesn't hold that charge here, and gives electrons to the conduction band or to distant atoms. O on Cs (+), O on Cs (2+) and O on Cs (3−) are left out, since each gave no energy, so a limit may in truth lie deeper in the gap. Whether a defect holds a charge was tested only in PBEsol or r²SCAN, so a state that is left out might be held with the Fermi level between r²SCAN's band edge and HSE06's. One of the runs for each of O on Cs (3+), O on Na (+, spin 1), O on Na (3+), B on O (5+), O on Na (3−) and O on B (3−) gave no usable energy, so a cheaper form may have been missed. A hole or an electron in a wide orbital that is made of a band's own states is taken to move with that band's edge from r²SCAN to HSE06. The formation energies above include that change, which is 0.36 eV for Na on O (3−)."]}, "run_times": {"this_property": ["Our DFT code, r²SCAN single point (66 atoms, 24 k-points): 8 s on 16 vCPUs (AMD EPYC).", "Our DFT code, HSE06 single point (66 atoms, 3×3×3 k-mesh): 4.5 min on 32 vCPUs (Intel Xeon).", "Our DFT code, r²SCAN single point with band energies (66 atoms, 24 k-points, bands at 4 k-points): 14 s on 16 vCPUs (AMD EPYC).", "Our DFT code, r²SCAN DFPT Γ-point phonons, permittivity and Born charges with their ground state (66 atoms, 24 k-points): 1.9 h on 16 vCPUs (AMD EPYC).", "pydefect, finite-size charge corrections, 168 runs: 2 to 6 s each on 4 vCPUs, summing to 7.6 min.", "Our DFT code, r²SCAN DFPT permittivity and Born charges with their ground state (66 atoms, 24 k-points, further k-points of its own for the field's response): 57 s on 16 vCPUs (Intel Xeon).", "Our DFT code, RPA@r²SCAN dielectric matrix at one q-point with its ground state (66 atoms, 3 k-points, 3,115 empty bands, 100 eV screening cutoff): 12 min on 16 vCPUs (Intel Xeon).", "Our DFT code, DD-RSH-CAM single point (66 atoms, 3×3×3 k-mesh): 7.4 min on 32 vCPUs (Intel Xeon).", "Its runs, timed or not, include those on the perfect crystal, and any on an element, but not those behind its hull of competing phases."]}}